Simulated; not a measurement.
{"formula": "Li2(OH)I", "space_group": "Pnma", "property": "relaxed structure and formation energy", "method": {"name": "r²SCAN", "program": "dft", "known_error": "On oxides and halides in our tests, it missed measured formation enthalpies by 0.07 eV per atom and volumes by 1% on average. Its competing phases and elements may have used one too. Put on one zero, their energies agreed within 0.13 meV per atom in nine of ten, but about one magnetic run in fifty ended in another state."}, "notes": ["A learned potential took the relaxation's first steps, and DFT finished it. No distortion of lower symmetry was looked for, except any that an order of spins or orbitals brings, so the crystal may be unstable against one.", "The values with spin–orbit coupling rest on a further run, with no atom moved. All the others leave it out.", "The hull is built from a list of measured and predicted phases of these elements, in the same method. Most of those were relaxed by a learned potential and then loosely by DFT, which in a few left the potential's cell as it was.", "The formation energy leaves out zero-point energy, which matters with so much hydrogen.", "The formation energy is relative to bcc Li, O₂ molecules, H₂ molecules and solid I₂.", "Our list of phases has no other structure of this formula, so none was compared.", "The gap in r²SCAN is typically 20 to 30% too narrow, by our tests.", "With spin–orbit coupling a gap in r²SCAN is usually too narrow, so it needn't be nearer the real one than the gap without."], "caution": "Some of these results are doubtful; see the notes after them.", "structure": {"cell": {"a": 10.335, "b": 5.556, "c": 6.664}, "sites": [["Li", "8d", 0.1095, 0.0004, 0.061], ["O", "4c", 0.4804, 0.25, 0.4177], ["H", "4c", 0.4499, 0.25, 0.2804], ["I", "4c", 0.3258, 0.25, 0.9154]], "relaxed_in": "r²SCAN", "before_relaxation": {"source": "a calculated one from the Materials Project", "space_group": "Pnma", "cell": {"a": 10.492, "b": 5.651, "c": 6.675}, "sites": [["Li", "8d", 0.1107, 0.0002, 0.0608], ["O", "4c", 0.4812, 0.25, 0.416], ["H", "4c", 0.4558, 0.25, 0.2742], ["I", "4c", 0.3253, 0.25, 0.916]]}}, "values": {"formation_energy_eV_per_atom": -1.565, "energy_above_hull_meV_per_atom": 0, "cohesive_energy_eV_per_atom": 3.48, "band_gap_eV": 4.98, "gap_is_direct": false, "least_direct_gap_eV": 5.01, "density_g_per_cm3": 2.74, "volume_Å3_per_atom": 19.13, "magnetic_order": "none", "formation_energy_with_spin_orbit_eV_per_atom": -1.559, "band_gap_with_spin_orbit_eV": 4.74, "least_direct_gap_with_spin_orbit_eV": 4.74, "dimensions_of_bonding": 3, "is_polar": false, "nearest_neighbours_Å": {"O–H": 0.97, "Li–O": 1.93, "H–I": 2.75}, "neighbours": {"Li": "2 O at 1.93 Å (103° apart), 3 Li (1 at 2.40, 1 at 2.77 and 1 at 2.78 Å) and 2 I at 2.80 and 2.82 Å [LiO₂I₂ tetrahedron, angles 100 to 125°]", "O": "1 H at 0.97 Å and 4 Li at 1.93 Å", "H": "1 O at 0.97 Å, facing 1 I at 2.75 Å (O–H···I 171°)", "I": "1 H at 2.75 Å (bonded to another atom) and 4 Li (2 at 2.80 and 2 at 2.82 Å)"}, "lowest_mixture_of_other_formulas": [{"formula": "Li4(OH)3I", "space_group": "P2_1/m", "share_of_atoms": 0.733, "formation_energy_eV_per_atom": -1.622, "structure_is_by_analogy": true}, {"formula": "LiI", "space_group": "P6_3mc", "share_of_atoms": 0.267, "formation_energy_eV_per_atom": -1.39, "structure_is_from": "the Materials Project"}], "energy_above_that_mixture_meV_per_atom": -5}, "measured": ["Measured: volume 19.12 Å³/atom (diffraction)."], "notes_on_the_results": {"notes": ["Through its 2 O and 2 I, Li shares edges with 3 Li, and corners with 6 Li (Li–O/I–Li 104 to 145°).", "The competing phase LiI in space group P6_3mc has its ions in tetrahedra, and isn't the usual form, which is rock salt.", "The relaxed crystal is itself among the listed phases, one from the Materials Project, and the Materials Project or the COD lists a sample in its space group.", "No moments survive from a start with parallel spins.", "The band gap is indirect, from the zone-boundary point k = (0, 0.5, 0.5) to Γ. The least direct gap lies at Γ. Here k is in the reciprocal axes of the conventional cell."]}, "run_times": {"relaxation_and_ground_state": ["r²SCAN single point, 3 runs (20 atoms): from 10 s (18 k-points) to 21 s (108 k-points) on 4 vCPUs (AMD EPYC), summing to 46 s.", "r²SCAN relaxation (20 atoms, 24 k-points, 5 steps): 16 s on 4 vCPUs (AMD EPYC).", "r²SCAN single point with band energies (20 atoms, 24 k-points, bands at 55 k-points): 10 s on 16 vCPUs (AMD EPYC).", "r²SCAN single point with band energies, 2 runs (20 atoms, 24 k-points): 9 s (bands at 10 k-points) and 11 s (bands at 18 k-points) on 4 vCPUs (AMD EPYC).", "r²SCAN+SOC single point with band energies, 2 runs (20 atoms, 18 k-points): 10 s (with a search for the band edges over many further k-points) and 13 s (bands at 13 k-points) on 16 vCPUs (AMD EPYC).", "Together these used 14 vCPU-minutes."]}}